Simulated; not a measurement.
{"property": "migration barrier of a dopant or an impurity", "host": "AlAs", "host_structure": "zinc-blende", "guest": "Ni", "defect": "interstitial Ni", "charge": 0, "unpaired_electrons": 0, "choice_of_charge": "A rough first look in r²SCAN tried the charges +2, +1 and 0. This one was taken as the lowest of those over part of the gap. It needn't be the stable one at a given Fermi level.", "definition": "The highest point of the lowest path that was found on which the guest can travel without end in at least one direction, counted from the defect's lowest form (a form is a relaxed local minimum), at a fixed charge and spin. As for diffusion in equilibrium, the path needn't pass through that form, though a guest that starts there has to get out of it first. The guest may take a host atom's site while that atom stays beside it (within 3.3 Å for the lowest form, unless the path has a lower one, and about 4.7 Å on the way, or 0.3 Å more in the larger cell). It leaves out the energy to form the defect, and any trapping at others.", "method": "Plane-wave PAW DFT in our DFT code, on the host's r²SCAN lattice, with the supercell fixed and all atoms free. Forms were relaxed from many starts and joined by climbing-image elastic bands, in r²SCAN at 420 eV, in 64 sites with 2×2×2 k-points. The search then went on from its low forms and hops in 216 sites with one mean-value k-point. In all it took 50 relaxations and 17 bands in r²SCAN. r²SCAN's barrier is from single points on the deciding structures, at 520 eV with 2×2×2 k-points. HSE06's adds to each of those the change from r²SCAN to HSE06 in the 64-site cell, where both relaxed the forms and the bands. HSE06 had no search of its own. The barrier has no spin polarisation. Single points at 420 eV, with the searches' k-points, then tested the lowest form and the highest saddle against r²SCAN's triplet and, if that lay under 2.5 eV above, against a start with opposite spins. Warnings about magnetism can come from those. There is no zero-point, thermal, spin–orbit or added dispersion term.", "known_errors": "Against measured barriers of interstitials, r²SCAN missed 13 in covalent semiconductors, mostly silicon, by 0.11 eV on average (at worst 0.75 too low); 5 of H, Li and He in TiO₂, SnO₂ and In₂O₃ by 0.42 eV on average (at worst 1.15 too low); and 10 loosely measured ones, most in nitrides, by 0.43 eV on average (at worst 1.15 too low). HSE06 did about as well. None was of a halogen or in HfO₂, ZrO₂ or Al₂O₃, and a measured barrier can include trapping or be along a harder direction. The search can miss a lower form or path. A second one, with other random starts and twice the effort, moved 3 of 97 barriers by over 0.1 eV. VASP, on the same structures, came within 0.02 eV of 18 r²SCAN barriers of closed-shell defects in hosts with a gap, on average, and 0.11 at worst.", "migration_barrier_eV": {"r2SCAN": 0.56, "HSE06": 0.48}, "r2SCAN_barrier_is_for_travel": "in all three dimensions", "directions": {"about": "These are r²SCAN's as relaxed, and those by extent count from form A. Directions and planes are in the conventional cell, and stand for their equivalents, which together may span more dimensions than one path does. All but the lowest had a lighter search, and so are upper bounds.", "r2SCAN_barriers_by_extent_of_travel_eV": {"in all three dimensions": 0.56}}, "path": {"about": "Structures and energies here are r²SCAN's as relaxed, before the final single points, and energies count from form A. A letter stands for all of a form's copies by symmetry, and a hop may be taken either way. Up to five of the lowest forms are listed, with those on the path. Other atoms than those named may lie well off their sites.", "forms": {"A": {"r2SCAN_energy_eV": 0.0, "is": "Ni between the sites. Nearest to the guest are 3 As at 2.38 Å and 3 Al at 2.45 Å."}}, "hops": [{"hop": 1, "between": ["A", "A"], "largest_moves": "Ni by 2.6 Å", "r2SCAN_energies_along_it_eV": [0.0, 0.09, 0.35, 0.56, 0.35, 0.09, 0.0], "is_the_highest": true}, {"hop": 2, "between": ["A", "A"], "largest_moves": "Ni by 1.4 Å", "r2SCAN_energies_along_it_eV": [0.0, 0.06, 0.12, 0.06, 0.0]}], "a_sequence_of_hops_that_repeats": [1, 2], "at_the_highest_saddle": "Nearest to the guest are 2 Al at 2.37 to 2.39 Å, 1 As at 2.52 Å, 2 Al at 2.63 Å and 4 As at 2.82 to 2.86 Å."}, "r2SCAN_as_relaxed_by_sites_in_the_supercell_eV": {"64": 0.56, "216": 0.56, "64, for the larger cell's form and saddle": 0.56}, "structures": {"about": "The cells are the host's r²SCAN ones. The atoms are those within 4.5 Å of the guest, in Å from it, as r²SCAN relaxed them. The saddle needn't lie beside the lowest form.", "space_group": "F-43m (216)", "conventional_cell_ang": [[5.678, 0.0, 0.0], [0.0, 5.678, 0.0], [0.0, 0.0, 5.678]], "supercell_ang": [[0.0, 0.0, 17.034], [17.034, 0.0, 0.0], [0.0, 17.034, 0.0]], "lowest_form": ["Ni 0.00 0.00 0.00", "As 1.99 -0.92 -0.93", "As -0.92 1.99 -0.93", "As -0.93 -0.92 1.99", "Al 0.49 -2.35 0.49", "Al -2.35 0.49 0.49", "Al 0.49 0.49 -2.35", "As 1.92 1.92 1.92", "Al 0.51 0.51 3.37", "Al 3.37 0.51 0.51", "Al 0.51 3.37 0.51", "As -0.92 -3.78 -0.93", "As -3.78 -0.92 -0.93", "As -0.93 -0.92 -3.78", "Al -2.33 -2.33 -2.33"], "highest_saddle": ["Ni 0.00 0.00 0.00", "Al -1.46 -1.46 -1.15", "Al 1.48 1.48 -1.14", "As 0.01 0.01 -2.52", "Al -1.36 1.40 1.76", "Al 1.40 -1.36 1.76", "As -2.81 0.00 0.32", "As 0.00 -2.81 0.32", "As 2.84 0.03 0.33", "As 0.03 2.84 0.33", "As 0.02 0.02 3.24", "Al 1.44 -1.41 -3.92", "Al -1.41 1.44 -3.92"]}, "warnings_in_any_run_including_those_set_aside": {"cutoff_below_recommended": "The cutoff of 420 eV is below the recommended 500 eV.", "lost_moment": "An atom or the cell lost its initial magnetic moment."}, "run_times": ["a first look at one charge, with several r²SCAN relaxations side by side, in our DFT code (65 atoms): 707 s on 16 vCPUs (AMD EPYC).", "a stretch of the search, which is many r²SCAN relaxations and elastic bands, in our DFT code, 2 runs (65 to 217 atoms): 2,785 to 3,973 s each on 16 vCPUs (AMD EPYC).", "r²SCAN single point, in our DFT code, 2 runs (65 atoms): 76 to 120 s each on 16 vCPUs (AMD EPYC).", "r²SCAN single point, at the higher cutoff and on the finer mesh, in our DFT code, 2 runs (217 atoms): 326 to 381 s each on 16 vCPUs (AMD EPYC).", "relaxations in r²SCAN and then in HSE06, in our DFT code (65 atoms): 235 s on 16 vCPUs (AMD EPYC).", "elastic bands in r²SCAN and then in HSE06, with their ends' relaxations, in our DFT code (65 atoms): 916 s on 16 vCPUs (AMD EPYC).", "HSE06 single point, in our DFT code (65 atoms): 202 s on 16 vCPUs (AMD EPYC).", "r²SCAN single points that test a closed shell against spin-polarised states, in our DFT code (217 atoms): 1,006 s on 16 vCPUs (AMD EPYC).", "r²SCAN and HSE06 single points that test a closed shell against spin-polarised states, in our DFT code, 2 runs (65 atoms): 1,155 to 1,209 s each on 16 vCPUs (AMD EPYC)."]}